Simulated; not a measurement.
{"formula": "Pd3AgSe", "space_group": "Pa-3", "property": "relaxed structure and formation energy", "method": {"name": "r²SCAN", "program": "dft", "known_error": "On compounds other than oxides and halides in our tests, it missed measured formation enthalpies by 0.06 eV per atom and volumes by 1.6% on average. Its competing phases and elements may have used any of our builds. Put on one zero, their energies agreed within 0.13 meV per atom in nine of ten, but about one magnetic run in fifty ended in another state."}, "notes": ["A learned potential took the relaxation's first steps, and DFT finished it. No distortion of lower symmetry was looked for, except any that an order of spins or orbitals brings, so the crystal may be unstable against one.", "The hull is built from a list of measured and predicted phases of these elements, in the same method. Most of those were relaxed by a learned potential and then loosely by DFT, which in a few left the potential's cell as it was.", "In our tests the cohesive energies of 22 transition metals missed by 0.4 eV per atom on average, and a compound carries its elements' errors in proportion.", "The states at the Fermi level are averaged over about 0.1 eV.", "The formation energy is relative to fcc Pd (ferromagnetic in r²SCAN, unlike the real metal; the moments lower that metal by about 10 meV per Pd atom), fcc Ag and trigonal Se.", "Our list of phases has no other structure of this formula, so none was compared."], "structure": {"cell": {"a": 8.697}, "sites": [["Pd", "24d", 0.0864, 0.2222, 0.8648], ["Ag", "8c", 0.4056, 0.4056, 0.4056], ["Se", "8c", 0.1253, 0.1253, 0.1253]], "relaxed_in": "r²SCAN", "before_relaxation": {"source": "a calculated one from the Materials Project", "space_group": "Pa-3", "cell": {"a": 8.776}, "sites": [["Pd", "24d", 0.0867, 0.2225, 0.8625], ["Ag", "8c", 0.4063, 0.4063, 0.4063], ["Se", "8c", 0.1232, 0.1232, 0.1232]]}}, "values": {"formation_energy_eV_per_atom": -0.194, "energy_above_hull_meV_per_atom": 4, "cohesive_energy_eV_per_atom": 3.73, "band_gap_eV": 0.0, "states_at_fermi_level_per_eV_per_atom": 0.28, "unenhanced_sommerfeld_coefficient_mJ_per_K2_per_mol_of_atoms": 0.65, "density_g_per_cm3": 10.22, "volume_Å3_per_atom": 16.44, "magnetic_order": "none", "dimensions_of_bonding": 3, "is_polar": false, "nearest_neighbours_Å": {"Pd–Se": 2.44, "Ag–Ag": 2.84}, "neighbours": {"Pd": "2 Se at 2.44 and 2.49 Å (160° apart), 6 Pd (2 at 2.82, 2 at 2.83 and 2 at 3.03 Å) and 4 Ag at 3.00 to 3.26 Å", "Ag": "1 Ag at 2.84 Å, 12 Pd at 3.00 to 3.26 Å and 3 Se at 3.11 Å", "Se": "6 Pd (3 at 2.44 and 3 at 2.49 Å) and 3 Ag at 3.11 Å [distorted SePd₆ trigonal prism]"}, "lowest_mixture_of_other_formulas": [{"formula": "Pd7Se4", "space_group": "P2_12_12", "share_of_atoms": 0.489, "formation_energy_eV_per_atom": -0.302, "structure_is_from": "the Materials Project"}, {"formula": "PdAg", "space_group": "R-3m", "share_of_atoms": 0.4, "formation_energy_eV_per_atom": -0.076, "structure_is_from": "the Materials Project"}, {"formula": "Pd4Se", "space_group": "P-42_1c", "share_of_atoms": 0.111, "formation_energy_eV_per_atom": -0.174, "structure_is_from": "the Materials Project"}], "energy_above_that_mixture_meV_per_atom": 4}, "notes_on_the_results": {"notes": ["Through its 3 Se, Ag shares corners with 6 Ag (Ag–Se–Ag 120°). That count leaves out Pd.", "The relaxed crystal is itself among the listed phases, one from the Materials Project, and the Materials Project or the COD lists a sample in its space group.", "No lower state came from starting with parallel spins."]}, "run_times": {"relaxation_and_ground_state": ["The learned potential PET-MAD, first guess at the structure, which DFT may not use (40 atoms): 15 s on 4 vCPUs (AMD EPYC).", "r²SCAN single point, 4 runs (40 atoms): from 19 s (3×3×3 k-mesh, spin-polarised) to 22 s (54 k-points, spin-polarised, light settings) on 16 vCPUs (AMD EPYC), summing to 83 s.", "r²SCAN single point (40 atoms, 54 k-points, light settings): 35 s on 4 vCPUs (AMD EPYC).", "r²SCAN relaxation (40 atoms, 54 k-points, 6 steps): 29 s on 16 vCPUs (AMD EPYC).", "r²SCAN single point with band energies (40 atoms, 5×5×5 k-mesh, bands at 35 k-points): 46 s on 16 vCPUs (AMD EPYC).", "Together these used 45 vCPU-minutes."]}}